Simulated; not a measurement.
{"formula": "FrIF6", "space_group": "R-3", "property": "refractive index and optical absorption", "method": {"name": "r²SCAN by independent particles, moved to HSE06's gap, without excitons, local fields, phonons or spin–orbit coupling", "program": "dft", "known_error": "In our tests on 54 crystals with direct gaps over 1.2 eV, it missed the refractive index measured below the gap by 3% on average, while Abbe numbers were about a quarter too high, and absorption near the edge was often only half the measured."}, "notes": ["The onsets rest on HSE06's gap, which is too narrow in such halides, and leave out excitons, which lower a real edge and so take back part of that error. In our tests on five, that gap lay from 1.5 eV under the measured edge of absorption to 0.3 above it.", "Coordinates of k are in the reciprocal axes of the conventional cell.", "The remaining notes are on the crystal's structure and ground state.", "Nearly all the compounds of Fr from which the hull is built are copies of like elements' compounds, so a missing competing phase is likelier than usual.", "The gap of a halide in r²SCAN is typically 25 to 35% too narrow, by our tests.", "With spin–orbit coupling a gap in r²SCAN is usually too narrow, so it needn't be nearer the real one than the gap without."], "caution": "Some of these results are doubtful; see the notes after them.", "structure": {"cell": {"a": 8.112, "c": 8.378}, "sites": [["Fr", "3a", 0, 0, 0], ["I", "3b", 0, 0, 0.5], ["F", "18f", 0.0487, 0.2182, 0.6413]], "relaxed_in": "r²SCAN", "starting_structure": "a guess, made by putting other elements into another crystal's structure, with its cell estimated from like compounds, by learned potentials and a fit to DFT's volumes"}, "values": {"refractive_index_at_long_wavelengths": 1.65, "electronic_permittivity": 2.73, "refractive_index_at_589_nm": 1.68, "refractive_index_at_589_nm_by_polarisation": {"across c": 1.68, "along c": 1.69}, "birefringence_at_long_wavelengths": 0.008, "birefringence_at_589_nm": 0.006, "abbe_number": 27, "onset_of_direct_absorption_at_1_per_μm_eV": 5.28, "onset_above_band_gap_eV": 0.0, "onset_of_direct_absorption_at_10_per_μm_eV": 5.31, "direct_absorption_at_589_nm_per_μm": 0, "efficiency_of_an_ideal_solar_cell_0.5_μm_thick_by_direct_absorption_percent": 0.0}, "ground_state": {"method": "r²SCAN", "program": "dft", "energy_above_hull_meV_per_atom": 11, "magnetic_order": "none"}, "notes_on_the_results": {"notes": ["Every transition is moved up by 0.87 eV, which makes the least direct gap 5.28 eV, as in HSE06. That is also its band gap.", "The transition across r²SCAN's least direct gap, at the zone-boundary point k = (0.5, 0, 0.5), is allowed: its Kane energy 2|p|²/m is 1.19 eV, as a mean over polarisations (1.7 across c and 0.16 along c).", "The polarisations' onsets lie close together: their spread, from where one reaches 1 per μm to where all do, is 0.02 eV.", "Up to 12 eV, the mean ε₂, smoothed by 0.1 eV, has peaks of 7.5 at 5.6 eV, 2.5 at 8.0 eV and 5.9 at 9.4 eV.", "Spin–orbit coupling, which is left out, narrows the least direct gap by 0.48 eV, and may move the onsets by as much."]}, "run_times": {"this_property": ["HSE06 single point with band energies (8 atoms, 54 k-points, bands at 2 k-points): 19 s on 16 vCPUs (Intel Xeon).", "r²SCAN single point with independent-particle optics, 2 runs (8 atoms, 5×5×5 k-mesh): 15 s (1 k-point for the optics, 17 empty bands) and 4.1 min (32 empty bands, k·p interpolation between the k-points) on 4 vCPUs (Intel Xeon).", "Together these used 22 vCPU-minutes."]}}